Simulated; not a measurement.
{"formula": "Co6GaAl5", "space_group": "Cmmm", "property": "surface energy and work function", "of": {"face": "(0 0 1)", "termination": "half a plane of GaAl2, with 3 Co at 1.41 Å beneath it as cut"}, "method": {"name": "r²SCAN on a slab", "program": "dft", "known_error": "In our r²SCAN tests on four faces of Fe and Ni, work functions were 0.25 to 1.0 eV too low, and Fe's mean surface energy matched measurement; other magnets' are untested."}, "notes": ["The slab was started in the crystal's magnetic order, and no other was tried at the face.", "The surface stress is rough: in our test on one face of a metal, it went from 0.8 to 1.9 N/m with the mesh and the thickness.", "The moments are sizes, for each element's outermost atoms, however deep those lie. Each is within a sphere whose radius is about 0.4 of its atom's shortest bond, so a change in that bond at the face changes the value by that alone.", "The cut leaves half of one plane on each side, and a face that ends in a whole plane can have very different values.", "The slab is bare and stoichiometric. A learned potential (PET-OMat) chose its cut and starting positions, from which r²SCAN relaxed it. A reconstruction may have been missed, and no other thickness was tried.", "The remaining notes are on the crystal's structure and ground state.", "r²SCAN can give a metal moments that are too large, or that the real one lacks, and can choose the wrong order."], "caution": "The crystal's structure or ground state is in some doubt; see the notes after the results.", "structure": {"cell": {"a": 4.032, "b": 12.099, "c": 5.622}, "sites": [["Co", "4k", 0, 0, 0.2498], ["Co", "8n", 0, 0.3334, 0.2501], ["Ga", "2b", 0.5, 0, 0], ["Al", "2c", 0.5, 0, 0.5], ["Al", "4i", 0, 0.1678, 0], ["Al", "4j", 0, 0.1669, 0.5]], "relaxed_in": "r²SCAN", "starting_structure": "a calculated one from the Alexandria database", "slab": {"atoms": 48, "thickness_A": 11.2, "surface_cell": {"a": 6.32, "b": 8.06, "gamma": 73.1}}}, "values": {"surface_energy_J_per_m2": 2.89, "work_function_eV": 4.37, "tensile_surface_stress_averaged_over_directions_N_per_m": 3.0, "outer_atoms_move_out_from_slab_middle_A": {"Ga": -0.06, "Al": -0.11}, "moment_within_spheres_of_topmost_atoms_μB": {"Co": 1.1}, "their_moment_within_spheres_in_the_crystal_μB": {"Co": 0.63}}, "ground_state": {"method": "r²SCAN", "program": "dft", "energy_above_hull_meV_per_atom": 0, "magnetic_order": "antiferromagnetic"}, "notes_on_the_results": {"notes": ["The cut breaks 32.8 Co–Al (2.45 to 2.47 Å), 16.4 Co–Ga (2.46 Å), 12.3 Al–Al (2.80 to 2.81 Å), 12.3 Co–Co (2.81 Å) and 12.3 Ga–Al (2.81 to 2.82 Å) bonds per nm², for the two new faces together.", "Another cut of this face gives 2.74 J/m², as the mean of its two sides.", "The remaining notes are on the crystal's structure and ground state.", "In its magnetic order, a distortion strains the crystal by up to 1.5%, which is averaged out in the structure that is given."]}, "run_times": {"this_property": ["The learned potential PET-OMat, first guess at the structure, which DFT may not use (24 atoms): 8 s on 4 vCPUs (AMD EPYC).", "The learned potential PET-OMat, screening and relaxations of candidate slabs, 4 runs: from 43 s (at most 96 atoms, 1 face) to 2.8 min (at most 96 atoms, 10 faces) on 16 vCPUs, summing to 5.8 min.", "r²SCAN relaxation in a fixed cell, 6 runs (spin-polarised, cell with vacuum, 5 steps): from 92 s (48 atoms, 35 k-points) to 18 min (72 atoms, 25 k-points) on 16 vCPUs (Intel Xeon), summing to 46 min.", "r²SCAN single point, 9 runs (spin-polarised): from 46 s (24 atoms, 770 k-points) to 16 min (72 atoms, 49 k-points, cell with vacuum) on 16 vCPUs, summing to 62 min.", "Together these used 30 vCPU-hours.", "These runs were for 6 cuts of its faces together."]}}